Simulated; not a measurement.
{"formula": "Co3Ni4Ir", "space_group": "C2/m", "property": "electric field gradients and quadrupole couplings", "method": {"name": "r²SCAN", "program": "our DFT code", "known_error": "These runs use our DFT code's usual PAW data, as the ground state did."}, "notes": ["The gradients are for atoms at rest. Vzz is the tensor's principal value of largest size. A coupling is the size of eQVzz/h, for the isotope's tabulated quadrupole moment Q (Stone, IAEA, INDC(NDS)-0833, 2021). A site's number counts its element's sites in the structure's order.", "Spin–orbit coupling is left out, which can move the gradients at and beside Ir. In our tests it moved some heavy elements' by next to nothing, and Bi's in Bi₂Se₃ by over half.", "The gradients are those of the magnetic state, whose order, uneven filling of the orbitals or slight distortion can give a site a gradient or an asymmetry that the structure's symmetry forbids. Where it makes a site's atoms differ, the largest is given. An NQR line leaves out the hyperfine field of that order, which would split it.", "The remaining notes are on the crystal's structure and ground state.", "r²SCAN puts the magnetic metals Cr, Fe and Co too low in energy beside many of their compounds, so one that has been made can seem unstable, most of all where that element is among its competing phases.", "r²SCAN can give a metal moments that are too large, or that the real one lacks, and can choose the wrong order."], "caution": "Some of these results are doubtful; see the notes after them.", "structure": {"cell": {"a": 16.95, "b": 2.531, "c": 4.319, "beta": 104.58}, "sites": [["Co", "2a", 0, 0, 0], ["Co", "4i", 0.25, 0, 0.249], ["Ni", "4i", 0.1283, 0, 0.4626], ["Ni", "4i", 0.3723, 0, 0.0317], ["Ir", "2d", 0, 0.5, 0.5]], "relaxed_in": "r²SCAN", "starting_structure": "a calculated one from the Alexandria database"}, "values": {"sites": {"Co1": {"Vzz_1e21_V_per_m2": 4.78, "asymmetry": 0.09, "isotope": "59Co", "quadrupole_coupling_size_MHz": 48.6, "highest_NQR_line_MHz": 10.4}, "Co2": {"Vzz_1e21_V_per_m2": 1.63, "asymmetry": 0.19, "isotope": "59Co", "quadrupole_coupling_size_MHz": 16.6, "highest_NQR_line_MHz": 3.54}, "Ni1": {"Vzz_1e21_V_per_m2": -0.44, "asymmetry": 0.52, "isotope": "61Ni", "quadrupole_coupling_size_MHz": 1.74, "highest_NQR_line_MHz": 0.91}, "Ni2": {"Vzz_1e21_V_per_m2": -0.75, "asymmetry": 0.61, "isotope": "61Ni", "quadrupole_coupling_size_MHz": 2.94, "highest_NQR_line_MHz": 1.56}, "Ir": {"Vzz_1e21_V_per_m2": -7.71, "asymmetry": 1.0, "isotope": "191Ir", "quadrupole_coupling_size_MHz": 152, "highest_NQR_line_MHz": 87.7}}}, "ground_state": {"method": "r²SCAN", "program": "our DFT code", "energy_above_hull_meV_per_atom": 57, "magnetic_order": "ferromagnetic"}, "notes_on_the_results": {"notes": ["By Löwdin's projections in our DFT code, Ir's d orbitals hold 8.05 electrons, and dxy + dx²−y² − (dxz + dyz)/2 − dz² is +0.12, with z along the axis of Vzz. These counts move charge from anions to cations, so they compare only between sites with like neighbours, and to about 0.03 electron. A positive imbalance makes Vzz more positive, but uneven p orbitals, which aren't counted, often outweigh it.", "The gradient at Ir is less sure than the known error says.", "The gradient at Ni1 and Ni2 is less sure than the known error says. In our repeats of gradients over 0.3 × 10²¹ V/m² that passed our other checks, our DFT code's and VASP's sizes differed by over a quarter at 17 of 48 sites of Ni, against 4% of the sites of most other elements.", "At Co1, Co2, Ni1 and Ni2, a coarser mesh of k-points may change the gradient by up to a quarter, or by 0.04 × 10²¹ V/m² where it is small.", "Where the asymmetry is near 1, Vzz's sign and axis say little."]}, "run_times": {"this_property": ["Our DFT code, r²SCAN single point with electric field gradients (8 atoms, 4,800 k-points, spin-polarised): 4.8 min on 16 vCPUs (Intel Xeon).", "Our DFT code, r²SCAN single point with electric field gradients on a coarser k-mesh as a check (8 atoms, 2,160 k-points, spin-polarised): 3.1 min on 16 vCPUs (Intel Xeon).", "Our DFT code, r²SCAN single point (8 atoms, 960 k-points, spin-polarised): 66 s on 16 vCPUs (AMD EPYC).", "Together these used 2.4 vCPU-hours."]}}